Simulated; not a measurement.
{"formula": "Cs3(HSeO4)(SeO4)", "space_group": "P2_1/m", "property": "surface energy and band edges", "of": {"face": "(1 0 0)", "termination": "2 Cs, with 2 O at 0.60 Å beneath it as cut"}, "method": {"name": "r²SCAN on a slab, with HSE06 for the band edges that are marked so", "program": "dft", "known_error": "In our tests on ten faces, ionisation energies were on average 0.4 eV off in HSE06 and 0.8 in r²SCAN, and up to 1.1 and 1.7 too low (MgO), and seven faces' affinities 0.3 and 0.4 eV off on average, and up to 0.9 and 1.2; the surface energy is untested."}, "notes": ["The cut breaks 17.2 Cs–O (3.10 to 3.41 Å) bonds per nm², for the two new faces together.", "The slab is bare and stoichiometric. A learned potential (PET-OMat) chose its cut and starting positions, from which r²SCAN relaxed it, with its middle held. A reconstruction may have been missed.", "The remaining notes are on the crystal's structure and ground state.", "The gap in r²SCAN is typically 20 to 30% too narrow, by our tests."], "values": {"surface_energy_J_per_m2": 0.15, "ionisation_energy_eV": 5.92, "electron_affinity_eV": 1.35, "ionisation_energy_hse06_eV": 6.8, "electron_affinity_hse06_eV": 0.98, "gap_at_face_eV": 4.57, "tensile_surface_stress_averaged_over_directions_N_per_m": -0.1, "outer_atoms_move_out_from_slab_middle_A": {"Cs": -0.2}}, "structure": {"cell": {"a": 8.466, "b": 6.386, "c": 10.908, "beta": 112.08}, "sites": [["Cs", "2e", 0.0025, 0.25, 0.236], ["Cs", "2e", 0.3883, 0.25, 0.0514], ["Cs", "2e", 0.6036, 0.25, 0.4471], ["H", "2e", 0.998, 0.25, 0.7259], ["Se", "2e", 0.2356, 0.25, 0.6767], ["Se", "2e", 0.7621, 0.25, 0.8209], ["O", "2e", 0.0154, 0.25, 0.6365], ["O", "2e", 0.2568, 0.25, 0.5348], ["O", "2e", 0.725, 0.25, 0.958], ["O", "2e", 0.973, 0.25, 0.857], ["O", "4f", 0.3041, 0.037, 0.7629], ["O", "4f", 0.3158, 0.5382, 0.2672]], "relaxed_in": "r²SCAN", "starting_structure": "a measured one, of the deuterated compound, from the Crystallography Open Database", "slab": {"atoms": 84, "thickness_A": 23.5, "surface_cell": {"a": 6.39, "b": 10.91, "gamma": 90.0}}}, "ground_state": {"method": "r²SCAN", "program": "dft", "energy_above_hull_meV_per_atom": 0, "magnetic_order": "none"}, "run_times": {"this_property": ["The learned potential PET-OMat, first guess at the structure, which DFT may not use (28 atoms): 11 s on 4 vCPUs (AMD EPYC).", "The learned potential PET-OMat, screening and relaxations of candidate slabs, 4 runs: from 3.3 min (at most 128 atoms, 1 face) to 22 min (at most 128 atoms, 14 faces) on 16 vCPUs, summing to 37 min.", "r²SCAN relaxation in a fixed cell, 8 runs (cell with vacuum): from 25 s (56 atoms, 6 k-points, 9 steps) to 2.5 min (84 atoms, 6 k-points, 8 steps) on 16 vCPUs, summing to 9.2 min.", "r²SCAN single point, 14 runs: from 6 s (28 atoms, 36 k-points) to 62 s (112 atoms, 8 k-points, cell with vacuum) on 16 vCPUs, summing to 7.0 min.", "r²SCAN single point (28 atoms, 32 k-points): 49 s on 4 vCPUs (Intel Xeon).", "r²SCAN single point with band energies, 4 runs (cell with vacuum): from 48 s (84 atoms, 8 k-points, bands at 14 k-points) to 1.8 min (112 atoms, 8 k-points, bands at 14 k-points) on 16 vCPUs, summing to 5.4 min.", "r²SCAN single point with band energies (28 atoms, 12 k-points, bands at 1 k-point): 34 s on 4 vCPUs (Intel Xeon).", "HSE06 single point with band energies (28 atoms, 12 k-points, bands at 3 k-points): 68 s on 16 vCPUs (Intel Xeon).", "HSE06 single point, 4 runs (cell with vacuum): from 56 s (56 atoms, 4 k-points) to 2.4 min (84 atoms, 2 k-points) on 16 vCPUs, summing to 6.3 min.", "Together these used 18 vCPU-hours.", "These runs were for 4 cuts of its faces together."]}}